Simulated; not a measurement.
{"formula": "BaCa3Zn2", "space_group": "C2/m", "property": "electric field gradients and quadrupole couplings", "method": {"name": "r²SCAN", "program": "dft", "known_error": "These runs use the DFT code's usual PAW data, as the ground state did."}, "notes": ["The gradients are for atoms at rest. Vzz is the tensor's principal value of largest size. A coupling is the size of eQVzz/h, for the isotope's tabulated quadrupole moment Q (Stone, IAEA, INDC(NDS)-0833, 2021). A site's number counts its element's sites in the structure's order.", "The gradients are those of the magnetic state, whose order, uneven filling of the orbitals or slight distortion can give a site a gradient or an asymmetry that the structure's symmetry forbids. Where it makes a site's atoms differ, the largest is given. An NQR line leaves out the hyperfine field of that order, which would split it.", "The remaining notes are on the crystal's structure and ground state.", "r²SCAN can give a metal moments that are too large, or that the real one lacks, and can choose the wrong order."], "caution": "Some of these results are doubtful; see the notes after them.", "values": {"sites": {"Ba": {"Vzz_1e21_V_per_m2": -5.9, "asymmetry": 0.51, "isotope": "137Ba", "quadrupole_coupling_size_MHz": 33.6, "highest_NQR_line_MHz": 17.5}, "Ca1": {"Vzz_1e21_V_per_m2": 1.92, "asymmetry": 0.29, "isotope": "43Ca", "quadrupole_coupling_size_MHz": 1.9, "highest_NQR_line_MHz": 0.403}, "Ca2": {"Vzz_1e21_V_per_m2": -1.29, "asymmetry": 0.62, "isotope": "43Ca", "quadrupole_coupling_size_MHz": 1.27, "highest_NQR_line_MHz": 0.261}, "Ca3": {"Vzz_1e21_V_per_m2": 1.63, "asymmetry": 0.61, "isotope": "43Ca", "quadrupole_coupling_size_MHz": 1.61, "highest_NQR_line_MHz": 0.331}, "Zn1": {"Vzz_1e21_V_per_m2": 4.63, "asymmetry": 0.03, "Vzz_axis": "at 86° to its shortest bond (to Zn)", "isotope": "67Zn", "quadrupole_coupling_size_MHz": 13.7, "highest_NQR_line_MHz": 4.1}, "Zn2": {"Vzz_1e21_V_per_m2": -3.71, "asymmetry": 0.73, "Vzz_axis": "along b", "isotope": "67Zn", "quadrupole_coupling_size_MHz": 10.9, "highest_NQR_line_MHz": 3.03}}}, "structure": {"cell": {"a": 18.066, "b": 4.412, "c": 12.884, "beta": 122.98}, "sites": [["Ba", "4i", 0.1513, 0, 0.2271], ["Ca", "4i", 0.1481, 0, 0.7431], ["Ca", "4i", 0.4145, 0, 0.5508], ["Ca", "4i", 0.4173, 0, 0.0778], ["Zn", "4i", 0.2325, 0, 0.5381], ["Zn", "4i", 0.2345, 0, 0.0349]], "relaxed_in": "r²SCAN", "starting_structure": "a calculated one from the Alexandria database"}, "ground_state": {"method": "r²SCAN", "program": "dft", "energy_above_hull_meV_per_atom": null, "magnetic_order": "ferromagnetic", "kind_of_order_is_decided_in_this_method": false}, "notes_on_the_results": {"notes": ["At Zn2, a coarser mesh of k-points changes the gradient by 8%.", "At Ba, Ca1, Ca2 and Ca3, a coarser mesh of k-points may change the gradient by up to a quarter, or by 0.04 × 10²¹ V/m² where it is small.", "The remaining notes are on the crystal's structure and ground state.", "The magnetic order is undecided, since no order with opposed spins was tried.", "We don't give the energy above the hull, which is in doubt."]}, "run_times": {"this_property": ["r²SCAN single point with electric field gradients (12 atoms, 450 k-points, spin-polarised): 6.2 min on 16 vCPUs (Intel Xeon).", "r²SCAN single point with electric field gradients on a coarser k-mesh as a check (12 atoms, 240 k-points, spin-polarised): 2.6 min on 16 vCPUs (Intel Xeon).", "Together these used 2.4 vCPU-hours."]}}